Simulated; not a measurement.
{"formula": "WMoS4", "space_group": "Amm2", "property": "large polarons", "method": {"name": "r²SCAN+rVV10, by Fröhlich's model and Feynman's solution of it, from the band masses, the Born charges and the vibrations at Γ, with the response to a field in r²SCAN", "program": "dft", "known_error": "In our tests on six simple semiconductors and halides, the electrons' coupling lay within 20% of the value that follows from measurements in five (listed by Devreese, arXiv:cond-mat/0004497) and was half of it in CuCl (whose measured phonon we took from memory), and holes, edges of d or f bands and compounds of Pb, Bi or Po weren't tested."}, "notes": ["Spin–orbit coupling is left out. Where the edge is made of the p, d or f levels of W, it can change a mass severalfold, and the other values change with the mass.", "Masses are in electron masses, at the polar phonons' energy from each band edge, and α is the Fröhlich coupling. The model leaves out short-range forces, which can trap a carrier whatever its α.", "Here k is in the reciprocal vectors of the cell that is given.", "The remaining notes are on the crystal's structure and ground state.", "The gap in r²SCAN+rVV10 is typically 20 to 30% too narrow, by our tests."], "caution": "Some of these results are doubtful; see the notes after them.", "values": {"electron_frohlich_coupling": null, "electron_polaron_binding_meV": null, "electron_polaron_mass_m_e": null, "hole_frohlich_coupling": 0.009, "hole_polaron_binding_meV": 0.38, "hole_polaron_mass_m_e": 0.76, "mean_longitudinal_polar_phonon_meV": 42}, "structure": {"cell": {"a": 3.179, "b": 12.642, "c": 5.488}, "sites": [["W", "2a", 0, 0, 0], ["Mo", "2b", 0.5, 0, 0.4978], ["S", "4d", 0, 0.1233, 0.3319], ["S", "4e", 0.5, 0.1231, 0.8329]], "relaxed_in": "r²SCAN+rVV10", "starting_structure": "a calculated one from the Open Quantum Materials Database"}, "ground_state": {"method": "r²SCAN+rVV10", "program": "dft", "energy_above_hull_meV_per_atom": 3, "magnetic_order": "none"}, "notes_on_the_results": {"notes": ["ε∞ is 10.95 and ε₀ is 11.0, and 1/ε∞ − 1/ε₀, as a mean over directions, is 0.000570. The longitudinal polar modes that screen most lie between 25 and 57 meV.", "Electrons, at a point near k = (0.33, 0, 0): the conductivity mass is 0.61, and α uses ⟨√m⟩² = 0.63. Summed over the polar modes, α is 0.01, and with a mean phonon of 43 meV the length √(ħ/2mω) is 11.9 Å. The polaron is bound by 0.35 meV, and its mass is 0.61. None of these numbers for the electrons counts as a value, since in r²SCAN+rVV10 another valley at a point near k = (0.18, 0, 0.52), or a flat stretch of the band, lies within 0.05 eV of their edge, and the model leaves that out.", "Holes, at the zone-boundary point k = (0, 1, 0): the conductivity mass is 0.76, and α uses ⟨√m⟩² = 0.76. Summed over the polar modes, α is 0.01, and with a mean phonon of 42 meV the length √(ħ/2mω) is 10.9 Å. The polaron is bound by 0.38 meV, and its mass is 0.76.", "In this method a strain lowers the structure's energy, so it is mechanically unstable, and these values are for it undistorted.", "With so narrow a calculated gap, ε∞ and a light band's mass can be far off, and the polarons' values with them.", "The remaining notes are on the crystal's structure and ground state.", "The crystal's relaxation moved far from the starting structure."]}, "run_times": {"this_property": ["r²SCAN+rVV10 finite-difference Γ-point phonons with their ground state (6 atoms, 168 k-points): 31 s on 16 vCPUs (AMD EPYC).", "r²SCAN DFPT permittivity and Born charges with their ground state (6 atoms, 168 k-points, further k-points of its own for the field's response): 8 s on 16 vCPUs (AMD EPYC).", "r²SCAN+rVV10 single point with band energies, 4 runs (6 atoms, 105 k-points): from 6 s (bands at 56 k-points) to 8 s (bands at 25 k-points) on 4 vCPUs (AMD EPYC), summing to 28 s.", "Together these used 12 vCPU-minutes."]}}